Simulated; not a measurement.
{"series": "A molecule breaks one of a surface atom's bonds (the etchant: HF; the surface: β-Si₃N₄(10-10) with 4.5 NH₂ and 4.5 NH per nm²; the site: 1; the bond: to *N (a back bond); the atom's end groups: F₃; the atom's bonds to the solid: 1; the earlier steps: 2 × HF)", "what_changes": "the proton's relay", "about": "These values are gathered from the members' own records, and the series may have further members that aren't given here. A pair of members is compared in the methods that have both. The methods disagree on it if two put it in opposite orders, each by more than any stated margin, and it's otherwise too close to tell if one is within that margin. Signs are counted likewise. A percentage is null where the mean size is within the margin. Agreement between methods doesn't show that they're right.", "quantities": [{"quantity": "the barrier from the lowest earlier minimum on the surface to the saddle, in eV", "methods_and_checks": [{"for": ["HF"], "about": "Plane-wave PAW DFT on slabs in VASP 6.6.1, with no zero-point terms. A learned potential proposed the structures, r²SCAN+rVV10 converged them, and any other method is a single point on those. Where 17 saddles from the same search were set against experiments, mostly for small molecules on silicon and metals, r²SCAN+rVV10's energy from the gas was off by 0.38 eV on average (70% of their mean size), and too low in 16. Against seven measured activation energies of eliminations from silanes, halodisilanes and germanes in the gas, r²SCAN+rVV10 with zero-point terms was off by 0.18 eV on average (8%), and missed our mark on the changes between like reactions (0.28 eV off, or about 100% of their mean size). On those molecules ωB97M-V (7%) and CCSD(T) (5%) met our marks. The highest step of one atom's removal didn't predict the measured activation energies of eight whole etches of Si and SiO₂, and missed our mark. Three of those, all by halogens or their atoms, had a stage for which no path to a stable product was found, and the other five were off by 0.8 eV on average (about 80%). These checks, and any counts of repeated searches, are from calculations in our DFT code, another code. The quickest 26 of 28 steps that were searched afresh in both codes had the same sort of outcome, though in one a search found only a part of the path. Their r²SCAN+rVV10 barriers and other energies differed by a mean 0.018 eV (under 2%), and by at most 0.05 eV but for two reaction energies (0.13 and 0.28 eV), whose searches probably found different products. The other 2 weren't compared. RPBE has no dispersion term, so can put a state that dispersion binds, as it does a large adsorbed molecule, far too high. The methods' agreement is therefore also counted without it."}, {"for": ["H₂O", "NH₃", "a group of the surface", "none"], "about": "Plane-wave PAW DFT on slabs in VASP 6.6.1, with no zero-point terms. A learned potential proposed the structures, r²SCAN+rVV10 converged them, and any other method is a single point on those. Where 17 saddles from the same search were set against experiments, mostly for small molecules on silicon and metals, r²SCAN+rVV10's energy from the gas was off by 0.38 eV on average (70% of their mean size), and too low in 16. Against seven measured activation energies of eliminations from silanes, halodisilanes and germanes in the gas, r²SCAN+rVV10 with zero-point terms was off by 0.18 eV on average (8%), and missed our mark on the changes between like reactions (0.28 eV off, or about 100% of their mean size). On those molecules ωB97M-V (7%) and CCSD(T) (5%) met our marks. The highest step of one atom's removal didn't predict the measured activation energies of eight whole etches of Si and SiO₂, and missed our mark. Three of those, all by halogens or their atoms, had a stage for which no path to a stable product was found, and the other five were off by 0.8 eV on average (about 80%). These checks, and any counts of repeated searches, are from calculations in our DFT code, another code. The quickest 26 of 28 steps that were searched afresh in both codes had the same sort of outcome, though in one a search found only a part of the path. Their r²SCAN+rVV10 barriers and other energies differed by a mean 0.018 eV (under 2%), and by at most 0.05 eV but for two reaction energies (0.13 and 0.28 eV), whose searches probably found different products. The other 2 weren't compared. RPBE has no dispersion term, so can put a state that dispersion binds, as it does a large adsorbed molecule, far too high. The methods' agreement is therefore also counted without it. A value “on a cluster” is a hybrid's on the slab, corrected to the named method on a cluster that is cut from it, and so isn't independent of that hybrid's."}], "members": [{"member": "HF", "note": "No path was found."}, {"member": "H₂O", "r²SCAN+rVV10": 1.07, "HSE06-D3(BJ)": 1.19, "rev-vdW-DF2": 1.05, "RPBE": 1.19, "ωB97M-V on a cluster": 1.24}, {"member": "NH₃", "r²SCAN+rVV10": 0.97, "HSE06-D3(BJ)": 1.08, "rev-vdW-DF2": 0.94, "RPBE": 1.0, "ωB97M-V on a cluster": 1.05}, {"member": "a group of the surface", "r²SCAN+rVV10": 1.47, "CCSD(T) on a cluster": 1.58, "HSE06-D3(BJ)": 1.55, "rev-vdW-DF2": 1.45, "RPBE": 1.41, "ωB97M-V on a cluster": 1.64}, {"member": "none", "r²SCAN+rVV10": 1.1, "CCSD(T) on a cluster": 1.27, "HSE06-D3(BJ)": 1.21, "rev-vdW-DF2": 1.13, "RPBE": 1.31, "ωB97M-V on a cluster": 1.19}], "agreement": {"margin": 0.03, "all methods but RPBE and ωB97M-V on a cluster and CCSD(T) on a cluster": {"on_each_member's_sign": {"agree": 4, "disagree": 0}, "on_each_pair's_order": {"agree": 5, "disagree": 0, "too_close_to_tell": 1}}, "all methods": {"on_each_member's_sign": {"agree": 4, "disagree": 0}, "on_each_pair's_order": {"agree": 5, "disagree": 1}}, "HSE06-D3(BJ) against r²SCAN+rVV10": {"on_each_member's_sign": {"agree": 4, "disagree": 0}, "on_each_pair's_order": {"agree": 5, "disagree": 0, "too_close_to_tell": 1}, "mean_difference": 0.105, "mean_absolute_difference_as_percent_of_the_mean_size": 9.1, "mean_absolute_difference_in_changes_between_members_as_percent_of_their_mean_size": 7.8}, "rev-vdW-DF2 against r²SCAN+rVV10": {"on_each_member's_sign": {"agree": 4, "disagree": 0}, "on_each_pair's_order": {"agree": 5, "disagree": 0, "too_close_to_tell": 1}, "mean_difference": -0.01, "mean_absolute_difference_as_percent_of_the_mean_size": 2.2, "mean_absolute_difference_in_changes_between_members_as_percent_of_their_mean_size": 11.8}, "RPBE against r²SCAN+rVV10": {"on_each_member's_sign": {"agree": 4, "disagree": 0}, "on_each_pair's_order": {"agree": 5, "disagree": 0, "too_close_to_tell": 1}, "mean_difference": 0.075, "mean_absolute_difference_as_percent_of_the_mean_size": 9.1, "mean_absolute_difference_in_changes_between_members_as_percent_of_their_mean_size": 58.8}, "ωB97M-V on a cluster against r²SCAN+rVV10": {"on_each_member's_sign": {"agree": 4, "disagree": 0}, "on_each_pair's_order": {"agree": 5, "disagree": 0, "too_close_to_tell": 1}, "mean_difference": 0.127, "mean_absolute_difference_as_percent_of_the_mean_size": 11.1, "mean_absolute_difference_in_changes_between_members_as_percent_of_their_mean_size": 22.9}, "CCSD(T) on a cluster against r²SCAN+rVV10": {"on_each_member's_sign": {"agree": 2, "disagree": 0}, "on_each_pair's_order": {"agree": 1, "disagree": 0}, "mean_difference": 0.14, "mean_absolute_difference_as_percent_of_the_mean_size": 10.9, "mean_absolute_difference_in_changes_between_members_as_percent_of_their_mean_size": 16.2}}}, {"quantity": "the largest rise on the whole way from the reactants to the products, any desorption included, in eV", "methods_and_checks": [{"for": ["HF"], "about": "Plane-wave PAW DFT on slabs in VASP 6.6.1, with no zero-point terms. A learned potential proposed the structures, r²SCAN+rVV10 converged them, and any other method is a single point on those. Where 17 saddles from the same search were set against experiments, mostly for small molecules on silicon and metals, r²SCAN+rVV10's energy from the gas was off by 0.38 eV on average (70% of their mean size), and too low in 16. Against seven measured activation energies of eliminations from silanes, halodisilanes and germanes in the gas, r²SCAN+rVV10 with zero-point terms was off by 0.18 eV on average (8%), and missed our mark on the changes between like reactions (0.28 eV off, or about 100% of their mean size). On those molecules ωB97M-V (7%) and CCSD(T) (5%) met our marks. The highest step of one atom's removal didn't predict the measured activation energies of eight whole etches of Si and SiO₂, and missed our mark. Three of those, all by halogens or their atoms, had a stage for which no path to a stable product was found, and the other five were off by 0.8 eV on average (about 80%). These checks, and any counts of repeated searches, are from calculations in our DFT code, another code. The quickest 26 of 28 steps that were searched afresh in both codes had the same sort of outcome, though in one a search found only a part of the path. Their r²SCAN+rVV10 barriers and other energies differed by a mean 0.018 eV (under 2%), and by at most 0.05 eV but for two reaction energies (0.13 and 0.28 eV), whose searches probably found different products. The other 2 weren't compared. RPBE has no dispersion term, so can put a state that dispersion binds, as it does a large adsorbed molecule, far too high. The methods' agreement is therefore also counted without it."}, {"for": ["H₂O", "NH₃", "a group of the surface", "none"], "about": "Plane-wave PAW DFT on slabs in VASP 6.6.1, with no zero-point terms. A learned potential proposed the structures, r²SCAN+rVV10 converged them, and any other method is a single point on those. Where 17 saddles from the same search were set against experiments, mostly for small molecules on silicon and metals, r²SCAN+rVV10's energy from the gas was off by 0.38 eV on average (70% of their mean size), and too low in 16. Against seven measured activation energies of eliminations from silanes, halodisilanes and germanes in the gas, r²SCAN+rVV10 with zero-point terms was off by 0.18 eV on average (8%), and missed our mark on the changes between like reactions (0.28 eV off, or about 100% of their mean size). On those molecules ωB97M-V (7%) and CCSD(T) (5%) met our marks. The highest step of one atom's removal didn't predict the measured activation energies of eight whole etches of Si and SiO₂, and missed our mark. Three of those, all by halogens or their atoms, had a stage for which no path to a stable product was found, and the other five were off by 0.8 eV on average (about 80%). These checks, and any counts of repeated searches, are from calculations in our DFT code, another code. The quickest 26 of 28 steps that were searched afresh in both codes had the same sort of outcome, though in one a search found only a part of the path. Their r²SCAN+rVV10 barriers and other energies differed by a mean 0.018 eV (under 2%), and by at most 0.05 eV but for two reaction energies (0.13 and 0.28 eV), whose searches probably found different products. The other 2 weren't compared. RPBE has no dispersion term, so can put a state that dispersion binds, as it does a large adsorbed molecule, far too high. The methods' agreement is therefore also counted without it. A value “on a cluster” is a hybrid's on the slab, corrected to the named method on a cluster that is cut from it, and so isn't independent of that hybrid's."}], "members": [{"member": "HF", "note": "No path was found."}, {"member": "H₂O", "note": "It includes the relay's own desorption.", "r²SCAN+rVV10": 1.6, "HSE06-D3(BJ)": 1.51, "rev-vdW-DF2": 1.43, "RPBE": 1.19, "ωB97M-V on a cluster": 1.55}, {"member": "NH₃", "note": "It includes the relay's own desorption.", "r²SCAN+rVV10": 1.66, "HSE06-D3(BJ)": 1.64, "rev-vdW-DF2": 1.52, "RPBE": 1.0, "ωB97M-V on a cluster": 1.59}, {"member": "a group of the surface", "r²SCAN+rVV10": 1.47, "CCSD(T) on a cluster": 1.58, "HSE06-D3(BJ)": 1.55, "rev-vdW-DF2": 1.45, "RPBE": 1.41, "ωB97M-V on a cluster": 1.64}, {"member": "none", "r²SCAN+rVV10": 1.1, "CCSD(T) on a cluster": 1.27, "HSE06-D3(BJ)": 1.21, "rev-vdW-DF2": 1.13, "RPBE": 1.31, "ωB97M-V on a cluster": 1.19}], "agreement": {"margin": 0.03, "all methods but RPBE and ωB97M-V on a cluster and CCSD(T) on a cluster": {"on_each_member's_sign": {"agree": 4, "disagree": 0}, "on_each_pair's_order": {"agree": 5, "disagree": 1}}, "all methods": {"on_each_member's_sign": {"agree": 4, "disagree": 0}, "on_each_pair's_order": {"agree": 1, "disagree": 5}}, "HSE06-D3(BJ) against r²SCAN+rVV10": {"on_each_member's_sign": {"agree": 4, "disagree": 0}, "on_each_pair's_order": {"agree": 5, "disagree": 1}, "mean_difference": 0.02, "mean_absolute_difference_as_percent_of_the_mean_size": 5.1, "mean_absolute_difference_in_changes_between_members_as_percent_of_their_mean_size": 38.7}, "rev-vdW-DF2 against r²SCAN+rVV10": {"on_each_member's_sign": {"agree": 4, "disagree": 0}, "on_each_pair's_order": {"agree": 5, "disagree": 0, "too_close_to_tell": 1}, "mean_difference": -0.075, "mean_absolute_difference_as_percent_of_the_mean_size": 6.2, "mean_absolute_difference_in_changes_between_members_as_percent_of_their_mean_size": 39.8}, "RPBE against r²SCAN+rVV10": {"on_each_member's_sign": {"agree": 4, "disagree": 0}, "on_each_pair's_order": {"agree": 1, "disagree": 5}, "mean_difference": -0.23, "mean_absolute_difference_as_percent_of_the_mean_size": 23.0, "mean_absolute_difference_in_changes_between_members_as_percent_of_their_mean_size": 163.5}, "ωB97M-V on a cluster against r²SCAN+rVV10": {"on_each_member's_sign": {"agree": 4, "disagree": 0}, "on_each_pair's_order": {"agree": 4, "disagree": 2}, "mean_difference": 0.035, "mean_absolute_difference_as_percent_of_the_mean_size": 6.5, "mean_absolute_difference_in_changes_between_members_as_percent_of_their_mean_size": 47.5}, "CCSD(T) on a cluster against r²SCAN+rVV10": {"on_each_member's_sign": {"agree": 2, "disagree": 0}, "on_each_pair's_order": {"agree": 1, "disagree": 0}, "mean_difference": 0.14, "mean_absolute_difference_as_percent_of_the_mean_size": 10.9, "mean_absolute_difference_in_changes_between_members_as_percent_of_their_mean_size": 16.2}}}, {"quantity": "the saddle's energy from the gas, in eV", "methods_and_checks": [{"for": ["HF"], "about": "Plane-wave PAW DFT on slabs in VASP 6.6.1, with no zero-point terms. A learned potential proposed the structures, r²SCAN+rVV10 converged them, and any other method is a single point on those. Where 17 saddles from the same search were set against experiments, mostly for small molecules on silicon and metals, r²SCAN+rVV10's energy from the gas was off by 0.38 eV on average (70% of their mean size), and too low in 16. Against seven measured activation energies of eliminations from silanes, halodisilanes and germanes in the gas, r²SCAN+rVV10 with zero-point terms was off by 0.18 eV on average (8%), and missed our mark on the changes between like reactions (0.28 eV off, or about 100% of their mean size). On those molecules ωB97M-V (7%) and CCSD(T) (5%) met our marks. The highest step of one atom's removal didn't predict the measured activation energies of eight whole etches of Si and SiO₂, and missed our mark. Three of those, all by halogens or their atoms, had a stage for which no path to a stable product was found, and the other five were off by 0.8 eV on average (about 80%). These checks, and any counts of repeated searches, are from calculations in our DFT code, another code. The quickest 26 of 28 steps that were searched afresh in both codes had the same sort of outcome, though in one a search found only a part of the path. Their r²SCAN+rVV10 barriers and other energies differed by a mean 0.018 eV (under 2%), and by at most 0.05 eV but for two reaction energies (0.13 and 0.28 eV), whose searches probably found different products. The other 2 weren't compared. RPBE has no dispersion term, so can put a state that dispersion binds, as it does a large adsorbed molecule, far too high. The methods' agreement is therefore also counted without it."}, {"for": ["H₂O", "NH₃", "a group of the surface", "none"], "about": "Plane-wave PAW DFT on slabs in VASP 6.6.1, with no zero-point terms. A learned potential proposed the structures, r²SCAN+rVV10 converged them, and any other method is a single point on those. Where 17 saddles from the same search were set against experiments, mostly for small molecules on silicon and metals, r²SCAN+rVV10's energy from the gas was off by 0.38 eV on average (70% of their mean size), and too low in 16. Against seven measured activation energies of eliminations from silanes, halodisilanes and germanes in the gas, r²SCAN+rVV10 with zero-point terms was off by 0.18 eV on average (8%), and missed our mark on the changes between like reactions (0.28 eV off, or about 100% of their mean size). On those molecules ωB97M-V (7%) and CCSD(T) (5%) met our marks. The highest step of one atom's removal didn't predict the measured activation energies of eight whole etches of Si and SiO₂, and missed our mark. Three of those, all by halogens or their atoms, had a stage for which no path to a stable product was found, and the other five were off by 0.8 eV on average (about 80%). These checks, and any counts of repeated searches, are from calculations in our DFT code, another code. The quickest 26 of 28 steps that were searched afresh in both codes had the same sort of outcome, though in one a search found only a part of the path. Their r²SCAN+rVV10 barriers and other energies differed by a mean 0.018 eV (under 2%), and by at most 0.05 eV but for two reaction energies (0.13 and 0.28 eV), whose searches probably found different products. The other 2 weren't compared. RPBE has no dispersion term, so can put a state that dispersion binds, as it does a large adsorbed molecule, far too high. The methods' agreement is therefore also counted without it. A value “on a cluster” is a hybrid's on the slab, corrected to the named method on a cluster that is cut from it, and so isn't independent of that hybrid's."}], "members": [{"member": "HF", "note": "No path was found."}, {"member": "H₂O", "r²SCAN+rVV10": -0.5, "HSE06-D3(BJ)": -0.25, "rev-vdW-DF2": -0.43, "RPBE": 0.49, "ωB97M-V on a cluster": -0.21}, {"member": "NH₃", "r²SCAN+rVV10": -0.58, "HSE06-D3(BJ)": -0.41, "rev-vdW-DF2": -0.56, "RPBE": 0.24, "ωB97M-V on a cluster": -0.37}, {"member": "a group of the surface", "r²SCAN+rVV10": 0.63, "CCSD(T) on a cluster": 0.83, "HSE06-D3(BJ)": 0.78, "rev-vdW-DF2": 0.65, "RPBE": 1.0, "ωB97M-V on a cluster": 0.86}, {"member": "none", "r²SCAN+rVV10": 0.27, "CCSD(T) on a cluster": 0.51, "HSE06-D3(BJ)": 0.45, "rev-vdW-DF2": 0.33, "RPBE": 0.83, "ωB97M-V on a cluster": 0.42}], "agreement": {"margin": 0.03, "all methods but RPBE and ωB97M-V on a cluster and CCSD(T) on a cluster": {"on_each_member's_sign": {"agree": 4, "disagree": 0}, "on_each_pair's_order": {"agree": 6, "disagree": 0}}, "all methods": {"on_each_member's_sign": {"agree": 2, "disagree": 2}, "on_each_pair's_order": {"agree": 6, "disagree": 0}}, "HSE06-D3(BJ) against r²SCAN+rVV10": {"on_each_member's_sign": {"agree": 4, "disagree": 0}, "on_each_pair's_order": {"agree": 6, "disagree": 0}, "mean_difference": 0.188, "mean_absolute_difference_as_percent_of_the_mean_size": 37.9, "mean_absolute_difference_in_changes_between_members_as_percent_of_their_mean_size": 7.0}, "rev-vdW-DF2 against r²SCAN+rVV10": {"on_each_member's_sign": {"agree": 4, "disagree": 0}, "on_each_pair's_order": {"agree": 6, "disagree": 0}, "mean_difference": 0.0425, "mean_absolute_difference_as_percent_of_the_mean_size": 8.6, "mean_absolute_difference_in_changes_between_members_as_percent_of_their_mean_size": 4.3}, "RPBE against r²SCAN+rVV10": {"on_each_member's_sign": {"agree": 2, "disagree": 2}, "on_each_pair's_order": {"agree": 6, "disagree": 0}, "mean_difference": 0.685, "mean_absolute_difference_as_percent_of_the_mean_size": 138.4, "mean_absolute_difference_in_changes_between_members_as_percent_of_their_mean_size": 48.2}, "ωB97M-V on a cluster against r²SCAN+rVV10": {"on_each_member's_sign": {"agree": 4, "disagree": 0}, "on_each_pair's_order": {"agree": 6, "disagree": 0}, "mean_difference": 0.22, "mean_absolute_difference_as_percent_of_the_mean_size": 44.4, "mean_absolute_difference_in_changes_between_members_as_percent_of_their_mean_size": 10.0}, "CCSD(T) on a cluster against r²SCAN+rVV10": {"on_each_member's_sign": {"agree": 2, "disagree": 0}, "on_each_pair's_order": {"agree": 1, "disagree": 0}, "mean_difference": 0.22, "mean_absolute_difference_as_percent_of_the_mean_size": 48.9, "mean_absolute_difference_in_changes_between_members_as_percent_of_their_mean_size": 11.1}}}, {"quantity": "the reaction energy, in eV", "methods_and_checks": [{"for": ["HF"], "about": "Plane-wave PAW DFT on slabs in VASP 6.6.1, with no zero-point terms. A learned potential proposed the structures, r²SCAN+rVV10 converged them, and any other method is a single point on those. Where 17 saddles from the same search were set against experiments, mostly for small molecules on silicon and metals, r²SCAN+rVV10's energy from the gas was off by 0.38 eV on average (70% of their mean size), and too low in 16. Against seven measured activation energies of eliminations from silanes, halodisilanes and germanes in the gas, r²SCAN+rVV10 with zero-point terms was off by 0.18 eV on average (8%), and missed our mark on the changes between like reactions (0.28 eV off, or about 100% of their mean size). On those molecules ωB97M-V (7%) and CCSD(T) (5%) met our marks. The highest step of one atom's removal didn't predict the measured activation energies of eight whole etches of Si and SiO₂, and missed our mark. Three of those, all by halogens or their atoms, had a stage for which no path to a stable product was found, and the other five were off by 0.8 eV on average (about 80%). These checks, and any counts of repeated searches, are from calculations in our DFT code, another code. The quickest 26 of 28 steps that were searched afresh in both codes had the same sort of outcome, though in one a search found only a part of the path. Their r²SCAN+rVV10 barriers and other energies differed by a mean 0.018 eV (under 2%), and by at most 0.05 eV but for two reaction energies (0.13 and 0.28 eV), whose searches probably found different products. The other 2 weren't compared. RPBE has no dispersion term, so can put a state that dispersion binds, as it does a large adsorbed molecule, far too high. The methods' agreement is therefore also counted without it. A relay comes back unchanged, so it can't change this energy. Any differences here only show which forms of the surface and the product each case's search found."}, {"for": ["H₂O", "NH₃", "a group of the surface", "none"], "about": "Plane-wave PAW DFT on slabs in VASP 6.6.1, with no zero-point terms. A learned potential proposed the structures, r²SCAN+rVV10 converged them, and any other method is a single point on those. Where 17 saddles from the same search were set against experiments, mostly for small molecules on silicon and metals, r²SCAN+rVV10's energy from the gas was off by 0.38 eV on average (70% of their mean size), and too low in 16. Against seven measured activation energies of eliminations from silanes, halodisilanes and germanes in the gas, r²SCAN+rVV10 with zero-point terms was off by 0.18 eV on average (8%), and missed our mark on the changes between like reactions (0.28 eV off, or about 100% of their mean size). On those molecules ωB97M-V (7%) and CCSD(T) (5%) met our marks. The highest step of one atom's removal didn't predict the measured activation energies of eight whole etches of Si and SiO₂, and missed our mark. Three of those, all by halogens or their atoms, had a stage for which no path to a stable product was found, and the other five were off by 0.8 eV on average (about 80%). These checks, and any counts of repeated searches, are from calculations in our DFT code, another code. The quickest 26 of 28 steps that were searched afresh in both codes had the same sort of outcome, though in one a search found only a part of the path. Their r²SCAN+rVV10 barriers and other energies differed by a mean 0.018 eV (under 2%), and by at most 0.05 eV but for two reaction energies (0.13 and 0.28 eV), whose searches probably found different products. The other 2 weren't compared. RPBE has no dispersion term, so can put a state that dispersion binds, as it does a large adsorbed molecule, far too high. The methods' agreement is therefore also counted without it. A value “on a cluster” is a hybrid's on the slab, corrected to the named method on a cluster that is cut from it, and so isn't independent of that hybrid's. A relay comes back unchanged, so it can't change this energy. Any differences here only show which forms of the surface and the product each case's search found."}], "members": [{"member": "HF", "r²SCAN+rVV10": -0.42, "HSE06-D3(BJ)": -0.26, "rev-vdW-DF2": -0.39, "RPBE": -1.05}, {"member": "H₂O", "r²SCAN+rVV10": -0.4, "HSE06-D3(BJ)": -0.24, "rev-vdW-DF2": -0.38, "RPBE": -1.07, "ωB97M-V on a cluster": -0.31}, {"member": "NH₃", "r²SCAN+rVV10": -0.4, "HSE06-D3(BJ)": -0.24, "rev-vdW-DF2": -0.38, "RPBE": -1.07, "ωB97M-V on a cluster": -0.31}, {"member": "a group of the surface", "r²SCAN+rVV10": -0.4, "CCSD(T) on a cluster": -0.44, "HSE06-D3(BJ)": -0.24, "rev-vdW-DF2": -0.38, "RPBE": -1.07, "ωB97M-V on a cluster": -0.31}, {"member": "none", "r²SCAN+rVV10": -0.4, "CCSD(T) on a cluster": -0.44, "HSE06-D3(BJ)": -0.24, "rev-vdW-DF2": -0.38, "RPBE": -1.07, "ωB97M-V on a cluster": -0.31}], "agreement": {"margin": 0.03, "all methods but RPBE and ωB97M-V on a cluster and CCSD(T) on a cluster": {"on_each_member's_sign": {"agree": 5, "disagree": 0}, "on_each_pair's_order": {"agree": 0, "disagree": 0, "too_close_to_tell": 10}}, "all methods": {"on_each_member's_sign": {"agree": 5, "disagree": 0}, "on_each_pair's_order": {"agree": 0, "disagree": 0, "too_close_to_tell": 10}}, "HSE06-D3(BJ) against r²SCAN+rVV10": {"on_each_member's_sign": {"agree": 5, "disagree": 0}, "on_each_pair's_order": {"agree": 0, "disagree": 0, "too_close_to_tell": 10}, "mean_difference": 0.16, "mean_absolute_difference_as_percent_of_the_mean_size": 39.6, "mean_absolute_difference_in_changes_between_members_as_percent_of_their_mean_size": null}, "rev-vdW-DF2 against r²SCAN+rVV10": {"on_each_member's_sign": {"agree": 5, "disagree": 0}, "on_each_pair's_order": {"agree": 0, "disagree": 0, "too_close_to_tell": 10}, "mean_difference": 0.022, "mean_absolute_difference_as_percent_of_the_mean_size": 5.4, "mean_absolute_difference_in_changes_between_members_as_percent_of_their_mean_size": null}, "RPBE against r²SCAN+rVV10": {"on_each_member's_sign": {"agree": 5, "disagree": 0}, "on_each_pair's_order": {"agree": 0, "disagree": 0, "too_close_to_tell": 10}, "mean_difference": -0.662, "mean_absolute_difference_as_percent_of_the_mean_size": 163.9, "mean_absolute_difference_in_changes_between_members_as_percent_of_their_mean_size": null}, "ωB97M-V on a cluster against r²SCAN+rVV10": {"on_each_member's_sign": {"agree": 4, "disagree": 0}, "on_each_pair's_order": {"agree": 0, "disagree": 0, "too_close_to_tell": 6}, "mean_difference": 0.09, "mean_absolute_difference_as_percent_of_the_mean_size": 22.5, "mean_absolute_difference_in_changes_between_members_as_percent_of_their_mean_size": null}, "CCSD(T) on a cluster against r²SCAN+rVV10": {"on_each_member's_sign": {"agree": 2, "disagree": 0}, "on_each_pair's_order": {"agree": 0, "disagree": 0, "too_close_to_tell": 1}, "mean_difference": -0.04, "mean_absolute_difference_as_percent_of_the_mean_size": 10.0, "mean_absolute_difference_in_changes_between_members_as_percent_of_their_mean_size": null}}}, {"quantity": "the adsorption energy, in eV", "methods_and_checks": ["Plane-wave PAW DFT on slabs in VASP 6.6.1, with no zero-point terms. A learned potential proposed the structures, r²SCAN+rVV10 converged them, and any other method is a single point on those. Where 17 saddles from the same search were set against experiments, mostly for small molecules on silicon and metals, r²SCAN+rVV10's energy from the gas was off by 0.38 eV on average (70% of their mean size), and too low in 16. Against seven measured activation energies of eliminations from silanes, halodisilanes and germanes in the gas, r²SCAN+rVV10 with zero-point terms was off by 0.18 eV on average (8%), and missed our mark on the changes between like reactions (0.28 eV off, or about 100% of their mean size). On those molecules ωB97M-V (7%) and CCSD(T) (5%) met our marks. The highest step of one atom's removal didn't predict the measured activation energies of eight whole etches of Si and SiO₂, and missed our mark. Three of those, all by halogens or their atoms, had a stage for which no path to a stable product was found, and the other five were off by 0.8 eV on average (about 80%). These checks, and any counts of repeated searches, are from calculations in our DFT code, another code. The quickest 26 of 28 steps that were searched afresh in both codes had the same sort of outcome, though in one a search found only a part of the path. Their r²SCAN+rVV10 barriers and other energies differed by a mean 0.018 eV (under 2%), and by at most 0.05 eV but for two reaction energies (0.13 and 0.28 eV), whose searches probably found different products. The other 2 weren't compared. RPBE has no dispersion term, so can put a state that dispersion binds, as it does a large adsorbed molecule, far too high. The methods' agreement is therefore also counted without it. A value “on a cluster” is a hybrid's on the slab, corrected to the named method on a cluster that is cut from it, and so isn't independent of that hybrid's."], "members": [{"member": "H₂O", "r²SCAN+rVV10": -1.57, "HSE06-D3(BJ)": -1.45, "rev-vdW-DF2": -1.48, "RPBE": -0.71, "ωB97M-V on a cluster": -1.46}, {"member": "NH₃", "r²SCAN+rVV10": -1.55, "HSE06-D3(BJ)": -1.49, "rev-vdW-DF2": -1.5, "RPBE": -0.76, "ωB97M-V on a cluster": -1.38}, {"member": "a group of the surface", "r²SCAN+rVV10": -0.84, "CCSD(T) on a cluster": -0.75, "HSE06-D3(BJ)": -0.77, "rev-vdW-DF2": -0.8, "RPBE": -0.41, "ωB97M-V on a cluster": -0.78}, {"member": "none", "r²SCAN+rVV10": -0.84, "CCSD(T) on a cluster": -0.75, "HSE06-D3(BJ)": -0.75, "rev-vdW-DF2": -0.8, "RPBE": -0.48, "ωB97M-V on a cluster": -0.77}], "agreement": {"margin": 0.03, "all methods but RPBE and ωB97M-V on a cluster and CCSD(T) on a cluster": {"on_each_member's_sign": {"agree": 4, "disagree": 0}, "on_each_pair's_order": {"agree": 4, "disagree": 0, "too_close_to_tell": 2}}, "all methods": {"on_each_member's_sign": {"agree": 4, "disagree": 0}, "on_each_pair's_order": {"agree": 4, "disagree": 1, "too_close_to_tell": 1}}, "HSE06-D3(BJ) against r²SCAN+rVV10": {"on_each_member's_sign": {"agree": 4, "disagree": 0}, "on_each_pair's_order": {"agree": 4, "disagree": 0, "too_close_to_tell": 2}, "mean_difference": 0.085, "mean_absolute_difference_as_percent_of_the_mean_size": 7.1, "mean_absolute_difference_in_changes_between_members_as_percent_of_their_mean_size": 6.9}, "rev-vdW-DF2 against r²SCAN+rVV10": {"on_each_member's_sign": {"agree": 4, "disagree": 0}, "on_each_pair's_order": {"agree": 4, "disagree": 0, "too_close_to_tell": 2}, "mean_difference": 0.055, "mean_absolute_difference_as_percent_of_the_mean_size": 4.6, "mean_absolute_difference_in_changes_between_members_as_percent_of_their_mean_size": 5.5}, "RPBE against r²SCAN+rVV10": {"on_each_member's_sign": {"agree": 4, "disagree": 0}, "on_each_pair's_order": {"agree": 4, "disagree": 0, "too_close_to_tell": 2}, "mean_difference": 0.61, "mean_absolute_difference_as_percent_of_the_mean_size": 50.8, "mean_absolute_difference_in_changes_between_members_as_percent_of_their_mean_size": 64.1}, "ωB97M-V on a cluster against r²SCAN+rVV10": {"on_each_member's_sign": {"agree": 4, "disagree": 0}, "on_each_pair's_order": {"agree": 4, "disagree": 0, "too_close_to_tell": 2}, "mean_difference": 0.103, "mean_absolute_difference_as_percent_of_the_mean_size": 8.5, "mean_absolute_difference_in_changes_between_members_as_percent_of_their_mean_size": 12.8}, "CCSD(T) on a cluster against r²SCAN+rVV10": {"on_each_member's_sign": {"agree": 2, "disagree": 0}, "on_each_pair's_order": {"agree": 0, "disagree": 0, "too_close_to_tell": 1}, "mean_difference": 0.09, "mean_absolute_difference_as_percent_of_the_mean_size": 10.7, "mean_absolute_difference_in_changes_between_members_as_percent_of_their_mean_size": null}}}]}